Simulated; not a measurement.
{"formula": "TlSiF5", "space_group": "Imm2", "property": "spin–orbit splittings at the band edges", "method": {"name": "r²SCAN with spin–orbit coupling", "program": "dft", "known_error": "In our tests on 11 semiconductors with no atom heavier than tellurium, r²SCAN's split-off energies were typically 5% under the measured ones (in Carrier and Wei, arXiv:cond-mat/0403409), while its gaps are usually too narrow, and its spin splittings have had only one test against measurement (Sakano et al., arXiv:1205.3005)."}, "notes": ["The bands, and so the gap, were made self-consistent with spin–orbit coupling, with no atom moved.", "Coordinates of k are in the reciprocal axes of the conventional cell.", "The remaining notes are on the crystal's structure and ground state.", "Without spin–orbit coupling, the gap in r²SCAN of a halide of Tl or Pb is typically about 10% too narrow.", "With spin–orbit coupling a gap in r²SCAN is usually too narrow, so it needn't be nearer the real one than the gap without."], "values": {"r²SCAN_gap_without_the_coupling_eV": 5.8, "r²SCAN_gap_with_the_coupling_eV": 5.52, "valence_top_at": "zone-boundary point k = (0, 0.5, 0.5)", "conduction_bottom_at": "zone-boundary point k = (0.5, 0.5, 0)", "valence_spin_splitting_meV": 0, "valence_spin_splitting_coefficient_α_eV_Å": "under 0.05", "conduction_spin_splitting_meV": 0, "conduction_spin_splitting_coefficient_α_eV_Å": "under 0.05"}, "structure": {"cell": {"a": 6.275, "b": 8.408, "c": 4.895}, "sites": [["Tl", "2a", 0, 0, 0], ["Si", "2b", 0, 0.5, 0.0177], ["F", "2b", 0, 0.5, 0.3475], ["F", "4c", 0.2329, 0, 0.5145], ["F", "4d", 0, 0.3306, 0.8613]], "relaxed_in": "r²SCAN", "starting_structure": "a calculated one from the Alexandria database"}, "ground_state": {"method": "r²SCAN", "program": "dft", "energy_above_hull_meV_per_atom": 38, "magnetic_order": "none"}, "notes_on_the_results": {"notes": ["Without the coupling, neither edge is a threefold level that lies clear of the other bands, so no split-off energy is given.", "Spins at the valence edge: the band's two branches lie within 1 meV of each other. Near the zone-boundary point k = (0, 0.5, 0.5) they have no splitting that is linear in k, or one with a coefficient under 0.05 eV Å. The fit gives about 0.011, which is too small to be resolved here.", "Spins at the conduction edge: the band's two branches lie within 1 meV of each other. Near the zone-boundary point k = (0.5, 0.5, 0) they have no splitting that is linear in k, or one with a coefficient under 0.05 eV Å. The fit gives about 0.035, which is too small to be resolved here."]}, "run_times": {"this_property": ["r²SCAN+SOC single point with band energies (7 atoms, 72 k-points, with a search for the band edges over many further k-points): 18 s on 16 vCPUs (Intel Xeon)."]}}